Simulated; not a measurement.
{"film": "amorphous In–Ga–Zn oxide (In:Ga:Zn = 3:2:1)", "defect": "one added H", "method": "Plane-wave PAW DFT in VASP 6.6.1, with the potentials In_d, Ga_d_GW, Zn, O and H, at 450 eV, in a periodic amorphous cell of about 72 metal atoms, made self-consistent at the one k-point (¼, ¼, ¼). Each run begins with a rough one in PBEsol, which in a charged cell gives a BRMIX warning, as it starts from neutral atoms. Every run is a single point at a structure that r²SCAN relaxed in our DFT code, in a cell that a learned potential had quenched. A defect's structure is a minimum from a search about one site. It needn't be the lowest there, nor its charge the stable one. The cell has one defect for about 100 O, and a uniform background cancels any charge. Its O are matched to the perfect film's by the least movement, which also names any vacant site, and a distance from the defect is from the nearest of that site and its H. r²SCAN and LAK are meta-GGAs, and HSE06 is a screened hybrid. A shift is a core electron's binding energy, as XPS sees it, less its element's mean in the perfect cell. An initial-state shift has no hole, and is that of the depth of r²SCAN's 1s level, for the metals too. A shift with the hole comes from the cost in total energy of taking an electron from one atom's O 1s, In 3d, Ga 2p or Zn 2p shell and out of the cell, while the valence electrons relax, without spin, and the atoms and the other core electrons are held. That cost less the 1s level's depth is set against its mean over eight O, or two atoms of that metal, drawn at random from the perfect cell, and the difference is added to the initial-state shift. A defect's cell is aligned with the perfect one on the levels of the half of the atoms that lie furthest from the defect. The atoms described are any hydroxyl's O, the nearest metal to any H on metal and, where electrons are trapped, the nearby metal or pair of metals whose spheres gain most s electrons in r²SCAN. Beside an H, those must also match the metals that hold the electrons in our DFT code. If that leaves no O or no metal, the most changed one is added, which is that within 4 Å whose 1s level the defect moves most, up or down. In, Ga and Zn count as bonded to O within 2.65, 2.35 and 2.5 Å, and to H within 2.45, 2.2 and 2.25, and H to O within 1.3.", "film's_making": "The film is modelled by 8 cubic, periodic and stoichiometric cells of 174 atoms, with no surface and no hydrogen of their own. A learned potential cooled each from a melt, at 10 K/ps from 1,900 to 700 K, at no pressure. r²SCAN relaxed the cells to zero pressure, though a cube keeps a shear stress of about 1 GPa, and aged them: it put a vacancy (neutral, and +2) or a proton at each O, or a hydride beside each metal atom, relaxed, undid that and relaxed again, and kept any form that was over 0.04 eV lower with no O–O or metal–metal bond. A wider search can still find lower ones. A sputtered or ALD film isn't made so, and its structure may differ.", "known_errors": "An initial-state shift can have the wrong sign beside a defect: in our first 450 or so defects, r²SCAN's hole added 0.4 to 1.0 eV at a hydroxyl, and took 0.3 to 1.0 eV from a metal with trapped electrons, 0.2 ± 0.1 from a hydride's metal and 0.1 ± 0.2 from an O beside a vacancy. Beside a charged defect that was alone, with no free carriers, the shifts would be roughly 0.2 eV higher for each positive charge and lower for each negative one, which can be 100% of them, and that isn't added. The few drawn atoms leave the zero of the shifts with a hole unsure by about 0.04 eV, or 8% of a shift of 0.5 eV. In five defects' cells, a cutoff of 600 eV or four k-points moved r²SCAN's shifts by at most 0.01 eV, or 2% of their mean size. Between gases, such shifts were within about 5% of those of PySCF with all electrons, though each metal had only two or three gases. No larger cell was tried, and no second code has repeated a film.", "lab_check": "Against hydroxyls' measured O 1s shifts in eight crystalline hydroxides and oxyhydroxides, r²SCAN's were 14% (0.16 eV) off on average, mostly too small, which passes our bar of 25%. LAK's and HSE06's were 12% off. In amorphous InGaZnO₄, ZnGa₂O₄ and ZnAl₂O₄, seven separations of O 1s from a metal's line, less the same in that metal's own oxide, were 92% (0.23 eV) off in r²SCAN, which misses that bar, though the sources themselves scatter by 0.1 to 0.3 eV. The shifts of metal–metal bonds in GaSe and InSe had the right sign and were 33% too small, but are too few for a test. No shift at a vacancy or a hydride was checked.", "series": "XPS shifts: added H atoms in amorphous In–Ga–Zn oxide (In:Ga:Zn = 3:2:1)", "cell": {"name": "cell 6, site 85", "atoms_with_no_defect": "In36 Ga24 Zn12 O102", "side_Å": 13.09, "film's_density_g/cm³": 6.15}, "charge": "−1", "hydrogen_is": "H on metal", "atoms_within_4_Å_of_the_defect_or_described_below,_by_their_numbers_in_this_cell,_xyz_in_Å": "H 174: 0.00 0.00 0.00; Zn 63: 0.93 -1.43 0.09; In 3: -0.87 1.06 -1.24; In 17: 0.51 1.50 2.06; O 138: -1.16 0.25 2.39; O 116: 0.27 2.73 -0.45; O 170: -2.02 -1.96 -0.06; O 77: 2.77 -0.71 -0.12; O 114: 1.65 -0.23 2.34; O 85: -0.11 0.15 -2.94; O 80: 0.55 -2.62 -1.47; O 119: -2.93 0.58 -1.01; O 149: 0.85 -2.76 1.55; In 0: -2.34 -1.36 1.90; Ga 40: 3.32 0.14 -1.62; O 110: 2.20 2.63 1.41; O 123: -1.17 2.78 2.17; Ga 57: 2.05 3.13 -0.35; Ga 53: -3.38 -1.23 -1.12; In 18: 0.99 -1.60 -3.31; Ga 36: 3.36 -0.54 1.71; O 102: 2.80 2.00 -1.66; O 131: -1.40 2.63 -2.55; Zn 61: 1.00 -1.64 3.47", "about_this_form": ["This form came from a search for H on metal, which usually isn't the lowest at this charge: in r²SCAN a hydroxyl beside a metal–metal bond is often lower."], "atoms": [{"line": "O 1s of atom 138", "is": "the most changed O within 4 Å", "neighbours_(and_how_many_O_each_metal_has)": "Ga at 1.92 Å (5 O), In at 2.06 Å (5 O), In at 2.12 Å (5 O)", "from_the_defect_Å": 2.67, "in_the_perfect_film": "Zn at 2.04 Å (4 O), In at 2.18 Å (5 O), In at 2.21 Å (5 O), In at 2.23 Å (5 O)", "moved_from_there_Å": 1.81, "initial-state_shift_in_r²SCAN_eV": -0.54, "of_which_the_change_from_the_perfect_film_eV": -1.12, "shift_with_the_hole_eV": {"r²SCAN": -0.54, "LAK": -0.55, "HSE06": -0.54}}, {"line": "Zn 2p of atom 63", "is": "the nearest metal to an H on metal", "neighbours": "O at 1.97, 1.99 and 2.00 Å; H at 1.71 Å; nearest metal Ga at 3.06 Å", "from_the_defect_Å": 1.71, "in_the_perfect_film": "O at 1.94, 1.95, 2.01 and 2.04 Å; nearest metal Ga at 3.16 Å", "moved_from_there_Å": 0.15, "initial-state_shift_in_r²SCAN_eV": 0.58, "of_which_the_change_from_the_perfect_film_eV": 0.56, "shift_with_the_hole_eV": {"r²SCAN": 0.25, "LAK": 0.24, "HSE06": 0.26}}], "other_atoms_within_4_Å": {"columns": "the atom (and its neighbours), its distance from the defect in Å, its initial-state shift in r²SCAN, and the change in that from the perfect film, in eV", "rows": ["In 3 (4 O and 1 H, was 5 O) 1.86 0.11 0.14", "In 17 (5 O) 2.60 -0.23 -0.40", "O 116 (InGaZn) 2.78 -0.15 0.06", "O 170 (In2Ga) 2.82 -0.64 -0.27", "O 77 (Ga2Zn) 2.86 -0.01 0.02", "O 114 (InGaZn) 2.87 -0.43 0.02", "O 85 (In3) 2.95 -0.41 0.04", "O 80 (In3Zn) 3.05 0.20 -0.05", "O 119 (In2Ga) 3.15 0.19 -0.20", "O 149 (Ga2Zn2) 3.28 0.26 0.34", "In 0 (5 O) 3.30 -0.21 -0.53", "Ga 40 (4 O) 3.70 -0.07 0.20", "O 110 (In2Ga) 3.71 0.22 0.04", "O 123 (InGa2) 3.71 -0.58 -0.76", "Ga 57 (4 O) 3.76 0.36 0.08", "Ga 53 (5 O, was 4 O) 3.76 -0.15 0.03", "In 18 (5 O) 3.81 -0.41 0.08", "Ga 36 (5 O) 3.81 -0.30 0.00", "O 102 (Ga3) 3.82 0.90 0.13", "O 131 (In3Zn) 3.92 -0.66 0.09", "Zn 61 (4 O, was 5 O) 3.97 0.41 0.22"]}, "initial-state_shifts_in_r²SCAN_of_the_cell's_102_O": {"mean_change_from_the_perfect_film_of_the_13_within_4_Å_eV": -0.13, "greatest_eV": {"here": 0.9, "at_the_same_sites_in_the_perfect_film": 0.77}, "number_over_+0.8_eV": {"here": 1, "at_the_same_sites_in_the_perfect_film": 0}}, "rough_addition_to_the_shifts_beside_the_defect_if_it_were_alone,_with_no_background_or_free_carriers,_as_a_point_charge_in_the_film's_calculated_static_permittivity_eV": -0.18, "mean_seconds_for_one_hole_on_16_vCPUs,_with_the_last_two_starting_from_r²SCAN's_orbitals": {"the start in PBEsol": 260, "r²SCAN": 406, "LAK": 556, "HSE06": 2730}, "run_times": ["r²SCAN ground state, with core levels and field gradients, in VASP, 2 runs (174 to 175 atoms): 574 to 776 s each on 16 vCPUs (AMD EPYC, Intel Xeon).", "single points with a core hole in r²SCAN, then LAK, then HSE06, in VASP, 2 runs (175 atoms): 2,820 to 5,091 s each on 16 vCPUs (AMD EPYC).", "LAK ground state, with core levels and field gradients, in VASP (175 atoms): 1,239 s on 16 vCPUs (AMD EPYC).", "HSE06 ground state, with core levels and field gradients, in VASP (175 atoms): 4,123 s on 16 vCPUs (AMD EPYC)."]}